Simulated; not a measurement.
{"formula": "Sr2NiNbO6", "space_group": "I4/m", "property": "relaxed structure and formation energy", "method": {"name": "r²SCAN+U (U = 2.4 eV on Ni)", "program": "dft", "known_error": "On oxides and halides with a U in our tests, it missed measured formation enthalpies by 0.03 eV per atom and volumes by 1% on average. Its competing phases and elements may have used any of our builds. Put on one zero, their energies agreed within 0.13 meV per atom in nine of ten, but about one magnetic run in fifty ended in another state."}, "notes": ["A learned potential took the relaxation's first steps, and DFT finished it. No distortion of lower symmetry was looked for, except any that an order of spins or orbitals brings, so the crystal may be unstable against one.", "The hull is built from a list of measured and predicted phases of these elements, in the same method. Most of those were relaxed by a learned potential and then loosely by DFT, which in a few left the potential's cell as it was.", "The energies of the metals with a U, and of O₂, F₂ and Cl₂, each have a shift that is fitted to measured formation enthalpies.", "The states at the Fermi level are averaged over about 0.1 eV.", "A label such as O1 counts that element's sites, in the structure's order.", "The formation energy is relative to fcc Sr (ferromagnetic in r²SCAN, unlike the real metal; the moments lower that metal by about 8 meV per Sr atom), Ni's fitted energy, bcc Nb and O₂'s fitted energy.", "Our list of phases has no other structure of this formula, so none was compared.", "r²SCAN+U can choose the wrong magnetic order, or give one to a crystal that really has none."], "caution": "Some of these results are doubtful; see the notes after them.", "values": {"formation_energy_eV_per_atom": -2.724, "energy_above_hull_meV_per_atom": 8, "band_gap_eV": 0.0, "states_at_fermi_level_per_eV_per_atom": 0.09, "unenhanced_sommerfeld_coefficient_mJ_per_K2_per_mol_of_atoms": 0.22, "density_g_per_cm3": 5.82, "volume_Å3_per_atom": 12.06, "magnetic_order": "ferromagnetic", "kind_of_order_is_decided_in_this_method": false, "net_moment_μB_per_formula_unit": 1.0, "dimensions_of_bonding": 3, "is_polar": false, "nearest_neighbours_Å": {"Ni–O": 1.91, "Nb–O": 1.97, "Sr–O": 2.64}, "neighbours": {"Sr": "12 O (4 at 2.64, 4 at 2.73 and 4 at 2.97 Å) [SrO₁₂ cuboctahedron]", "Ni": "6 O (4 at 1.91 and 2 at 2.09 Å) [NiO₆ octahedron]", "Nb": "6 O (2 at 1.97 and 4 at 1.98 Å) [NbO₆ octahedron]", "O1": "1 Nb at 1.97 Å, 1 Ni at 2.09 Å (Nb–O–Ni 180°) and 4 Sr at 2.73 Å", "O2": "1 Ni at 1.91 Å, 1 Nb at 1.98 Å (Ni–O–Nb 166°) and 4 Sr (2 at 2.64 and 2 at 2.97 Å)"}, "shortest_distances_of_other_pairs_Å": {"Sr–Ni": 3.4, "Sr–Nb": 3.4, "Sr–Sr": 3.86, "Ni–Nb": 3.86}, "lowest_mixture_of_other_formulas": [{"formula": "Sr5Nb4O15", "space_group": "P-3c1", "share_of_atoms": 0.6, "formation_energy_eV_per_atom": -3.308, "structure_is_from": "the Materials Project"}, {"formula": "Sr4Ni3O9", "space_group": "P321", "share_of_atoms": 0.2, "formation_energy_eV_per_atom": -2.105, "structure_is_from": "the Materials Project"}, {"formula": "SrNiO3", "space_group": "Pnma", "share_of_atoms": 0.125, "formation_energy_eV_per_atom": -1.87, "structure_is_from": "our own calculations"}, {"formula": "NiO", "space_group": "Fm-3m", "share_of_atoms": 0.075, "formation_energy_eV_per_atom": -1.234, "structure_is_from": "the Materials Project"}], "energy_above_that_mixture_meV_per_atom": 8}, "structure": {"cell": {"a": 5.453, "c": 8.112}, "sites": [["Sr", "4d", 0, 0.5, 0.25], ["Ni", "2a", 0, 0, 0], ["Nb", "2b", 0, 0, 0.5], ["O", "4e", 0, 0, 0.2571], ["O", "8h", 0.2145, 0.2768, 0]], "relaxed_in": "r²SCAN+U (U = 2.4 eV on Ni)", "before_relaxation": {"source": "a calculated one, made by putting other elements into a structure from the Materials Project or the Crystallography Open Database and relaxing it with the learned potential PET-OMat", "space_group": "I4/m", "cell": {"a": 5.557, "c": 8.18}, "sites": [["Sr", "4d", 0, 0.5, 0.25], ["Ni", "2a", 0, 0, 0], ["Nb", "2b", 0, 0, 0.5], ["O", "4e", 0, 0, 0.2551], ["O", "8h", 0.2106, 0.2848, 0]]}}, "notes_on_the_results": {"notes": ["Another state ties with parallel spins, which are shown by convention.", "Through its 12 O, Sr shares faces with 6 Sr, 4 Ni and 4 Nb, and corners with 12 Sr. Through its 6 O, Ni shares faces with 8 Sr, and corners with 6 Nb. Through its 6 O, Nb shares faces with 8 Sr, and corners with 6 Ni.", "The magnetic order is undecided, since the lowest states are too close to rank with confidence.", "The Ni ions lie on a symmetry axis and, by a rough count from the net moment, may have their d level partly filled, and no run started from a Jahn–Teller distortion that alternates from ion to ion. So r²SCAN+U could have missed a gap that needs such a distortion, or an order of the orbitals or charges.", "Occupations of the d shells' natural orbitals, out of 1 for each spin, with U = 2.4 eV on Ni: Ni, majority 1.00 × 2, 0.99, 0.97, 0.67 and minority 1.00 × 2, 0.99, 0.30, 0.21.", "The electrons with a U may settle in several states, and this is the lowest that a search found in this cell.", "Its electrons could fill whole bands, but these overlap the next by at least 0.71 eV.", "The crystal comes out as a metal with its U, which suits insulators: a U favours moments, and an order of charges or orbitals that would open a gap can be missed."]}, "run_times": {"relaxation_and_ground_state": ["r²SCAN+U single point, 9 runs (10 atoms): from 8 s (4×4×4 k-mesh, spin-polarised) to 17 s (6×6×6 k-mesh, spin-polarised, light settings) on 4 vCPUs (AMD EPYC), summing to 1.7 min.", "r²SCAN+U single point, 9 runs (spin-polarised): from 13 s (20 atoms, 108 k-points, light settings) to 1.7 min (20 atoms, 512 k-points) on 16 vCPUs (AMD EPYC), summing to 5.2 min.", "r²SCAN+U search for the lowest filling of the orbitals, 3 runs (10 atoms, spin-polarised, light settings): from 8 s (3×3×3 k-mesh) to 16 s (16 k-points) on 4 vCPUs (AMD EPYC), summing to 38 s.", "r²SCAN+U relaxation, 3 runs (spin-polarised, 7 steps): from 14 s (10 atoms, 300 k-points) to 51 s (40 atoms, 100 k-points) on 16 vCPUs (AMD EPYC), summing to 1.8 min.", "r²SCAN+U single point with band energies, 2 runs (10 atoms, 1,024 k-points, spin-polarised): 13 s (bands at 3 k-points) and 27 s (bands at 242 k-points) on 16 vCPUs (AMD EPYC).", "Together these used 2.2 vCPU-hours."]}}